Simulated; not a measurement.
{"material": "CoAl(110) on MgSiN₂(100) (β-NaFeO₂ structure)", "family": "metal films on covalent crystals", "design": {"metal": "CoAl(110)", "substrate": "MgSiN2(100)"}, "interface": "CoAl(110) on MgSiN₂(100) (β-NaFeO₂ structure)", "metal_structure": "caesium chloride", "model": "A clean film on a clean face, at 0 K. It is strained to a common cell with at least six of its atoms to a layer, and never to a smaller one or a multiple of that, even where the two lattices match, so it usually meets the face at many different sites. The work of adhesion is the work to part them, or twice the metal's surface energy if that is less. The contact angle follows from it by the Young–Dupré equation.", "method": "r²SCAN+rVV10 with PAW at 450 eV, in the DFT code. The learned potential PET-MAD searched for the face's reconstruction and the film's placing, and DFT relaxed the lowest that it found, with the ceramic's lower half held and the film's outer layers rigid. There is no dipole correction. Each material's crystal and surface energy, and an insulator's band edges, were calculated once beforehand, and aren't among this design's timed runs.", "check_against_measurements": {"summary": "This method failed its check. The work of adhesion was compared with published wetting, mostly read at second hand. Nearly all is of liquid drops, whose works were divided by 0.78, the median ratio of the liquids' measured tensions to the calculated surface energies. On 27 pairs, changes were 0.65 J/m² off, where 0.45 was allowed and predicting none gives 0.61, and the values were 0.7 J/m² too high on average, perhaps because the measured faces were oxidised. Changes of metal on one crystal were 0.44 off, against 0.70, and changes of crystal 0.92, against 0.36. The angle was not scored, and the height and the barrier are unchecked. Only six of the listed crystals were compared, and no film of Sb, Bi or a compound.", "properties": {}}, "warnings": ["The film is perfectly ordered, and none of its elements is let gather at a face. Its contact angle is only formal."], "work_of_adhesion_J_per_m2": 2.17, "work_to_part_J_per_m2": 2.17, "work_to_part_before_sides_relax_J_per_m2": 3.57, "work_to_part_by_PET_MAD_J_per_m2": 1.71, "given_back_as_sides_relax_J_per_m2": {"film": 0.19, "ceramic": 1.2}, "contact_angle_degrees": 101, "metal_surface_energy_J_per_m2": 2.67, "ceramic_surface_energy_mean_of_both_faces_J_per_m2": 2.28, "first_layer_above_highest_ceramic_atom_angstrom": 1.73, "first_layer_to_nearest_ceramic_atom": {"Al–N": {"least_angstrom": 2.05, "mean_angstrom": 2.41, "film_atoms": 3, "film_atoms_near_the_least": 2, "near_means_within_angstrom": 0.35}, "Al–Mg": {"least_angstrom": 2.8, "mean_angstrom": 2.89, "film_atoms": 3, "film_atoms_near_the_least": 3, "near_means_within_angstrom": 0.35}, "Al–Si": {"least_angstrom": 2.65, "mean_angstrom": 3.01, "film_atoms": 3, "film_atoms_near_the_least": 2, "near_means_within_angstrom": 0.35}, "Co–N": {"least_angstrom": 2.24, "mean_angstrom": 2.63, "film_atoms": 3, "film_atoms_near_the_least": 2, "near_means_within_angstrom": 0.35}, "Co–Mg": {"least_angstrom": 2.5, "mean_angstrom": 3.26, "film_atoms": 3, "film_atoms_near_the_least": 1, "near_means_within_angstrom": 0.35}, "Co–Si": {"least_angstrom": 2.28, "mean_angstrom": 2.9, "film_atoms": 3, "film_atoms_near_the_least": 1, "near_means_within_angstrom": 0.35}}, "in_the_top_angstrom_of_a_cell_of_the_bare_face": "3 N, 2 Mg and 2 Si", "area_angstrom2": 32.1, "film_principal_strains": [0.0201, -0.0664], "angle_as_laid_between_film_shortest_in_plane_bond_and_face_shortest_repeat_degrees": 0.0, "k_mesh": [5, 4, 1], "electron_barrier_with_HSE06_edges_eV": 3.01, "ceramic_HSE06_gap_on_its_mesh_eV": 5.58, "barrier_range_over_the_middle_atoms_eV": 0.59, "barrier_definition": "The bulk's HSE06 conduction edge, lined up on the electrostatic potential at the slab's middle atoms, less the slab's r²SCAN+rVV10 Fermi level. The range is the span of those atoms' line-ups. That span is between single sites of a thin, relaxed slab, and isn't the mean's error. In 173 test designs the innermost atoms alone moved the mean by at most about 0.25 eV.", "bulk_HSE06_and_r2SCAN_edges_seconds_on_16_CPUs": 57, "crystals": ["MgSiN₂ is indexed in Pna21, with a = 5.263 Å, b = 6.444 Å, c = 4.979 Å, as DFT relaxed it. It started from the Materials Project's entry mp-3677, which PET-MAD relaxed first.", "CoAl is indexed in Pm-3m, with a = 2.818 Å, as DFT relaxed it. It started from the Materials Project's entry mp-284, which PET-MAD relaxed first."], "structure_relaxed_by_PET_MAD": {"cell_angstrom": [[0.0, 4.979, 0.0], [-6.444, 0.0, 0.0], [0.0, 0.0, 27.982]], "elements": ["N", "Mg", "Si", "N", "N", "Si", "Mg", "N", "N", "Mg", "Si", "N", "N", "Si", "Mg", "N", "N", "Mg", "Si", "N", "N", "Si", "Mg", "N", "N", "Mg", "Si", "N", "N", "Si", "Mg", "N", "Al", "Al", "Al", "Co", "Co", "Co", "Al", "Al", "Al", "Co", "Co", "Co", "Al", "Al", "Al", "Co", "Co", "Co", "Al", "Al", "Al", "Co", "Co", "Co"], "positions_angstrom": [[-5.499, 4.513, 5.5], [-5.625, 2.503, 5.537], [-2.481, 2.601, 6.056], [-2.608, 4.218, 5.852], [-3.867, 1.714, 6.28], [-4.124, 4.934, 6.349], [-0.771, 4.92, 6.391], [-0.985, 2.024, 6.592], [-4.21, 4.555, 8.116], [-4.063, 2.438, 8.281], [-0.795, 2.505, 8.318], [-0.62, 4.223, 8.411], [-5.841, 1.727, 8.925], [-5.635, 0.001, 9.025], [-2.43, 4.919, 9.099], [-2.22, 2.043, 9.228], [-5.459, 4.532, 10.709], [-5.682, 2.424, 10.887], [-2.425, 2.492, 10.941], [-2.604, 4.221, 11.034], [-3.85, 1.734, 11.567], [-4.046, 0.001, 11.624], [-0.784, 4.911, 11.712], [-1.045, 2.022, 11.954], [-4.238, 4.516, 13.285], [-4.038, 2.459, 13.53], [-0.828, 2.492, 13.661], [-0.629, 4.218, 13.643], [-5.826, 1.677, 14.231], [-5.606, -0.09, 14.33], [-2.456, 0.019, 14.178], [-2.262, 2.179, 14.733], [-5.29, 6.728, 16.209], [-9.562, 8.336, 16.356], [-7.358, 4.916, 16.567], [-7.483, 7.406, 16.548], [-5.21, 9.224, 16.496], [-9.449, 5.857, 16.459], [-6.33, 8.348, 18.468], [-4.186, 5.068, 18.458], [-8.494, 6.688, 18.504], [-6.323, 5.89, 18.493], [-4.188, 7.542, 18.455], [-8.503, 9.178, 18.515], [-5.268, 6.708, 20.49], [-9.564, 8.367, 20.49], [-7.416, 5.048, 20.49], [-7.416, 7.537, 20.49], [-5.268, 9.197, 20.49], [-9.564, 5.878, 20.49], [-6.342, 8.367, 22.482], [-4.194, 5.048, 22.482], [-8.49, 6.708, 22.482], [-6.342, 5.878, 22.482], [-4.194, 7.537, 22.482], [-8.49, 9.197, 22.482]]}, "structure_relaxed_by_DFT": {"cell_angstrom": [[0.0, 4.979, 0.0], [-6.444, 0.0, 0.0], [0.0, 0.0, 27.982]], "elements": ["N", "Mg", "Si", "N", "N", "Si", "Mg", "N", "N", "Mg", "Si", "N", "N", "Si", "Mg", "N", "N", "Mg", "Si", "N", "N", "Si", "Mg", "N", "N", "Mg", "Si", "N", "N", "Si", "Mg", "N", "Al", "Al", "Al", "Co", "Co", "Co", "Al", "Al", "Al", "Co", "Co", "Co", "Al", "Al", "Al", "Co", "Co", "Co", "Al", "Al", "Al", "Co", "Co", "Co"], "positions_angstrom": [[-5.499, 4.513, 5.5], [-5.625, 2.503, 5.537], [-2.481, 2.601, 6.056], [-2.608, 4.218, 5.852], [-3.867, 1.714, 6.28], [-4.124, 4.934, 6.349], [-0.771, 4.92, 6.391], [-0.985, 2.024, 6.592], [-4.21, 4.555, 8.116], [-4.063, 2.438, 8.281], [-0.795, 2.505, 8.318], [-0.62, 4.223, 8.411], [-5.841, 1.727, 8.925], [-5.635, 0.001, 9.025], [-2.43, 4.919, 9.099], [-2.22, 2.043, 9.228], [-5.46, 4.529, 10.706], [-5.684, 2.43, 10.884], [-2.423, 2.493, 10.938], [-2.604, 4.224, 11.028], [-3.853, 1.739, 11.562], [-4.046, 0.003, 11.618], [-0.784, 4.919, 11.716], [-1.044, 2.023, 11.944], [-4.242, 4.513, 13.27], [-4.047, 2.463, 13.532], [-0.833, 2.494, 13.659], [-0.63, 4.218, 13.632], [-5.834, 1.671, 14.222], [-5.604, -0.097, 14.324], [-2.461, 0.024, 14.171], [-2.272, 2.183, 14.703], [-5.29, 6.73, 16.196], [-9.549, 8.331, 16.335], [-7.347, 4.886, 16.557], [-7.478, 7.376, 16.561], [-5.202, 9.209, 16.47], [-9.438, 5.851, 16.459], [-6.322, 8.328, 18.451], [-4.18, 5.052, 18.437], [-8.487, 6.666, 18.51], [-6.32, 5.871, 18.483], [-4.176, 7.528, 18.434], [-8.498, 9.156, 18.504], [-5.26, 6.687, 20.487], [-9.556, 8.346, 20.487], [-7.408, 5.027, 20.487], [-7.408, 7.517, 20.487], [-5.26, 9.176, 20.487], [-9.556, 5.857, 20.487], [-6.334, 8.346, 22.48], [-4.186, 5.027, 22.48], [-8.482, 6.687, 22.48], [-6.334, 5.857, 22.48], [-4.186, 7.516, 22.48], [-8.482, 9.176, 22.48]]}, "notes_on_the_results": {"warnings": ["The ceramic's top, from which the height is taken, is at its highest N, and 0.24 Å above the bare face's. Of the atoms in its outer 1 Å, 2 of 3 N have risen by 0.12 to 0.24 Å, 1 of 2 Si has risen by 0.43 Å and 1 of 2 Mg has sunk by 0.25 Å. The rest have kept their heights within 0.1 Å."]}, "run_times": ["search of a film's placings with PET-MAD (56 atoms): 37 s on 16 vCPUs (AMD EPYC).", "r²SCAN+rVV10 relaxation of a slab, 5 runs (24 to 56 atoms): 44 to 195 s each on 16 vCPUs (Intel Xeon).", "r²SCAN+rVV10 levels of a slab (56 atoms): 28 s on 16 vCPUs (Intel Xeon)."]}